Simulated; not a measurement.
{"formula": "ScSe3", "space_group": "Cmcm", "property": "shifts of the vibrations at Γ with pressure", "method": {"name": "harmonic modes at Γ, from force constants by displacements in r²SCAN+rVV10, in cells with 2% less and more volume, with the shape and atoms relaxed", "program": "The DFT code, with our own scripts for the modes and their slopes", "known_error": "In our only test on a metal, Sb, the slope was nearly twice the measured one, while in 14 insulators without moments, half of 62 measured slopes, all under 10 cm⁻¹ per GPa, were met within 0.4."}, "notes": ["A Grüneisen parameter is −d ln ν/d ln V, and a slope is that times the frequency over the bulk modulus, both at zero pressure and 0 K.", "Under 50 cm⁻¹ neither a Grüneisen parameter nor a slope counts as a value, since a small error in the forces can change them much.", "In our tests, two codes' Grüneisen parameters differed by up to 0.15 for lines above 170 cm⁻¹, and mostly by up to 0.4 for those from 90 to 150, and none under 90 was compared. For a line near 90 cm⁻¹ that pressure softens fast, they were −5.9 and −4.4.", "In our tests on 20 non-magnetic metals in r²SCAN, 1.5 times the k-points along each axis changed the highest line's Grüneisen parameter by 3% or less in 18, and by 10 and 14% in the other two.", "The k-points can move a metal's low modes far: in our tests a denser mesh raised one by half in one metal, and made a large imaginary one real in another."], "caution": "Some of these results are doubtful; see the notes after them.", "values": {"highest_mode_slope_cm-1_per_GPa": 4.5, "highest_mode_gruneisen_parameter": 0.99, "least_gruneisen_parameter_of_modes_from_50_cm-1": 0.72, "modes": [{"frequency_cm-1": 43, "symmetry": "B3g", "allowed_in": "Raman", "gruneisen_parameter": null, "slope_cm-1_per_GPa": null, "kinetic_energy_and_motion": "Se 97%"}, {"frequency_cm-1": 44, "symmetry": "B1g", "allowed_in": "Raman", "gruneisen_parameter": null, "slope_cm-1_per_GPa": null, "kinetic_energy_and_motion": "Se 97%"}, {"frequency_cm-1": 64, "symmetry": "B1u", "allowed_in": "infrared", "gruneisen_parameter": 1.7, "slope_cm-1_per_GPa": 2.1, "kinetic_energy_and_motion": "Se 83%, Sc 17%"}, {"frequency_cm-1": 66, "symmetry": "B3u", "allowed_in": "infrared", "gruneisen_parameter": 1.6, "slope_cm-1_per_GPa": 2.0, "kinetic_energy_and_motion": "Se 84%, Sc 16%"}, {"frequency_cm-1": 90, "symmetry": "Ag", "allowed_in": "Raman", "gruneisen_parameter": 3.5, "slope_cm-1_per_GPa": 6.2, "kinetic_energy_and_motion": "Se 92%"}, {"frequency_cm-1": 105, "symmetry": "B3g", "allowed_in": "Raman", "gruneisen_parameter": 1.0, "slope_cm-1_per_GPa": 2.1, "kinetic_energy_and_motion": "Sc 55%, Se 45%"}, {"frequency_cm-1": 107, "symmetry": "B1g", "allowed_in": "Raman", "gruneisen_parameter": 1.0, "slope_cm-1_per_GPa": 2.0, "kinetic_energy_and_motion": "Sc 53%, Se 47%"}, {"frequency_cm-1": 125, "symmetry": "Ag", "allowed_in": "Raman", "gruneisen_parameter": 1.2, "slope_cm-1_per_GPa": 3.0, "kinetic_energy_and_motion": "Se 100%"}, {"frequency_cm-1": 126, "symmetry": "B2u", "allowed_in": "infrared", "gruneisen_parameter": 1.2, "slope_cm-1_per_GPa": 2.9, "kinetic_energy_and_motion": "Se 100%"}, {"frequency_cm-1": 142, "symmetry": "B2u", "allowed_in": "infrared", "gruneisen_parameter": 1.0, "slope_cm-1_per_GPa": 2.8, "kinetic_energy_and_motion": "Se 86%"}, {"frequency_cm-1": 179, "symmetry": "Ag", "allowed_in": "Raman", "gruneisen_parameter": 0.72, "slope_cm-1_per_GPa": 2.5, "kinetic_energy_and_motion": "Se 100%"}, {"frequency_cm-1": 183, "symmetry": "B1u", "allowed_in": "infrared", "gruneisen_parameter": 1.5, "slope_cm-1_per_GPa": 5.4, "kinetic_energy_and_motion": "Sc 66%, Se 34%; stretches Sc–Se"}, {"frequency_cm-1": 184, "symmetry": "B3u", "allowed_in": "infrared", "gruneisen_parameter": 1.47, "slope_cm-1_per_GPa": 5.3, "kinetic_energy_and_motion": "Sc 66%, Se 34%; stretches Sc–Se"}, {"frequency_cm-1": 193, "symmetry": "B3g", "allowed_in": "Raman", "gruneisen_parameter": 1.34, "slope_cm-1_per_GPa": 5.0, "kinetic_energy_and_motion": "Se 60%, Sc 40%; stretches Sc–Se"}, {"frequency_cm-1": 194, "symmetry": "B1g", "allowed_in": "Raman", "gruneisen_parameter": 1.3, "slope_cm-1_per_GPa": 4.9, "kinetic_energy_and_motion": "Se 59%, Sc 41%; stretches Sc–Se"}, {"frequency_cm-1": 213, "symmetry": "B1g", "allowed_in": "Raman", "gruneisen_parameter": 1.18, "slope_cm-1_per_GPa": 4.9, "kinetic_energy_and_motion": "Se 97%; stretches Se–Se"}, {"frequency_cm-1": 213, "symmetry": "B3u", "allowed_in": "infrared", "gruneisen_parameter": 1.18, "slope_cm-1_per_GPa": 4.9, "kinetic_energy_and_motion": "Se 99%; stretches Se–Se"}, {"frequency_cm-1": 213, "symmetry": "B1u", "allowed_in": "infrared", "gruneisen_parameter": 1.13, "slope_cm-1_per_GPa": 4.7, "kinetic_energy_and_motion": "Se 99%; stretches Se–Se"}, {"frequency_cm-1": 215, "symmetry": "B3g", "allowed_in": "Raman", "gruneisen_parameter": 1.22, "slope_cm-1_per_GPa": 5.1, "kinetic_energy_and_motion": "Se 98%; stretches Se–Se"}, {"frequency_cm-1": 226, "symmetry": "B2u", "allowed_in": "infrared", "gruneisen_parameter": 1.15, "slope_cm-1_per_GPa": 5.1, "kinetic_energy_and_motion": "Sc 70%, Se 30%; stretches Sc–Se"}, {"frequency_cm-1": 232, "symmetry": "Ag", "allowed_in": "Raman", "gruneisen_parameter": 0.99, "slope_cm-1_per_GPa": 4.5, "kinetic_energy_and_motion": "Sc 92%; stretches Sc–Se"}], "bulk_modulus_GPa": 51, "percent_change_of_axes_for_1_percent_of_volume": {"a": 0.18, "b": 0.65, "c": 0.17}}, "structure": {"cell": {"a": 3.785, "b": 23.4, "c": 3.805}, "sites": [["Sc", "4c", 0, 0.1722, 0.25], ["Se", "4c", 0, 0.2931, 0.25], ["Se", "4c", 0, 0.5753, 0.25], ["Se", "4c", 0, 0.9247, 0.25]], "relaxed_in": "r²SCAN+rVV10", "starting_structure": "a calculated one from the Alexandria database"}, "ground_state": {"method": "r²SCAN+rVV10", "program": "dft", "energy_above_hull_meV_per_atom": 84, "magnetic_order": "none"}, "notes_on_the_results": {"notes": ["If it's really a metal, free electrons largely hide the infrared lines.", "A separate calculation of its harmonic spectrum, by frozen waves, found no imaginary mode at its own wavevectors."]}, "run_times": {"this_property": ["r²SCAN+rVV10 relaxation in a fixed cell, 8 runs (8 atoms, 640 k-points): from 10 s (2 steps) to 37 s (4 steps) on 16 vCPUs (Intel Xeon), summing to 3.3 min.", "r²SCAN+rVV10 finite-difference Γ-point phonons with their ground state, 3 runs (8 atoms, 640 k-points): 5.9 to 8.2 min each on 16 vCPUs (Intel Xeon), summing to 20 min.", "Together these used 6.2 vCPU-hours."]}}